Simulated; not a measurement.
{"formula": "Bi2Te2O5(TeO3)2", "space_group": "P2_1/c", "property": "point defect", "of": {"defect": "interstitial H"}, "method": {"name": "HSE06 supercell at one k-point, with the atoms held where r²SCAN left them after a search in PBEsol, and corrected for its size", "program": "VASP 6.6.1, with our DFT code for the band gap and the permittivities, and pydefect 0.10.1 for the correction", "known_error": "Hydrogen's levels were 0.09 eV from measured ones on average in eight semiconductors, though in wide gaps it came out deep where a shallow state is also seen."}, "notes": ["Charges from +1 to −1 were calculated, in a supercell of 136 atoms whose images lie 10.7 Å apart. There, at one mean-value k-point, away from Γ, VASP relaxed ten defect structures with PBEsol, and then, with r²SCAN, the best at each charge that the defect held. A relaxation stops, often at its first step in the second functional, once it is predicted to gain under 4 meV more in the first or 8 meV in the second, and that gain is counted. One that runs out of steps may have up to 50 meV left. The size correction (after Kumagai and Oba) uses a static permittivity of 25 to 30 by axis.", "Only its likeliest places were calculated, so a lower one may have been missed. Only the nearest neighbours are listed, so longer bonds may be left out.", "In such a compound of Bi, HSE06's gap may be too wide as well as too narrow, and the levels' depths err with it.", "The remaining notes are on the crystal's structure and ground state.", "Without spin–orbit coupling, the gap in r²SCAN of a compound of Pb, Bi or Po can be far wider than the real one, as it is in PbTe and Bi₂Te₃.", "With spin–orbit coupling a gap in r²SCAN is usually too narrow, so it needn't be nearer the real one than the gap without."], "caution": "Some of these results are doubtful; see the notes after them.", "values": {"host_band_gap_eV": 4.07, "stable_charges": null, "transition_levels": [{"charges": "+1/-1", "above_valence_band_eV": null, "below_conduction_band_eV": null}]}, "structure": {"cell": {"a": 7.019, "b": 8.015, "c": 19.64, "beta": 105.76}, "sites": [["Bi", "4e", 0.143, 0.1183, 0.0778], ["Bi", "4e", 0.347, 0.6106, 0.915], ["Te", "4e", 0.0351, 0.1643, 0.2542], ["Te", "4e", 0.1827, 0.6431, 0.0722], ["Te", "4e", 0.3395, 0.1197, 0.926], ["Te", "4e", 0.4874, 0.0846, 0.7424], ["O", "4e", 0.0571, 0.6762, 0.9702], ["O", "4e", 0.0637, 0.6466, 0.3444], ["O", "4e", 0.0991, 0.0717, 0.958], ["O", "4e", 0.2062, 0.5226, 0.7666], ["O", "4e", 0.2077, 0.154, 0.7493], ["O", "4e", 0.2439, 0.169, 0.3925], ["O", "4e", 0.321, 0.6544, 0.5836], ["O", "4e", 0.3673, 0.519, 0.0373], ["O", "4e", 0.3856, 0.6033, 0.1885], ["O", "4e", 0.4616, 0.1724, 0.0218], ["O", "4e", 0.4765, 0.224, 0.6649]], "relaxed_in": "r²SCAN", "starting_structure": "a measured one from the Crystallography Open Database"}, "ground_state": {"method": "r²SCAN", "program": "our DFT code", "energy_above_hull_meV_per_atom": 0, "magnetic_order": "none"}, "notes_on_the_results": {"notes": ["VASP then ran HSE06 on four of the defect's structures and on the perfect cell, with the atoms held. Those are the states that were stable in r²SCAN or might become so, and the hybrid hasn't tested any other charge. The valence-band top is the perfect cell's highest level, moved by r²SCAN's step from its k-point to the true top, and the gap of 4.1 eV is HSE06's by our DFT code. These values leave out spin–orbit coupling, which narrows the ground state's gap by 0.27 eV.", "As the Fermi level rises through the gap, the defect's charge seems to go from +1 to −1. (+1/−1) isn't settled: at a charge of 0, the study in r²SCAN, with self-interaction taken out, traps its electron, and the hybrid binds it less than that study does, and by under 0.6 eV if at all, on a structure from that study. Whatever that state's energy, the charges +1 and −1 cross 3.07 eV above the valence-band top and 0.99 eV below the conduction-band bottom, so the donor level is at least that deep. The charge of −1 may not be stable at all, since the state at a charge of 0 may lie lower.", "Counting from the valence-band top, the study from r²SCAN's energies, in the same gap, has (+1/−1) at 2.98 eV.", "At a charge of +1, it has 1 O at 0.97 Å. At a charge of −1, it has 1 Te at 1.77 Å.", "These further numbers aren't settled. A state at a charge of 0 isn't counted, since a carrier is bound less than in r²SCAN with its self-interaction taken out. If it is counted, then by HSE06's own states, at +1, 0 and −1, the metastable (+1/0) lies 0.55 eV below the conduction-band bottom.", "The remaining notes are on the crystal's structure and ground state.", "The ground state's band edges weren't searched for again with spin–orbit coupling, so its gap with that may be too wide."]}, "run_times": {"this_property": ["Our DFT code, r²SCAN single point (68 atoms, 12 k-points): 15 s on 16 vCPUs (AMD EPYC).", "Our DFT code, HSE06 single point with band energies (68 atoms, 4 k-points, bands at 3 k-points): 6.6 min on 32 vCPUs (AMD EPYC).", "Our DFT code, r²SCAN single point with band energies (68 atoms, 24 k-points, bands at 4 k-points): 29 s on 16 vCPUs (AMD EPYC).", "Our DFT code, r²SCAN DFPT Γ-point phonons, permittivity and Born charges with their ground state (68 atoms, 12 k-points, further k-points of its own for the field's response): 11 min on 16 vCPUs (AMD EPYC).", "Our DFT code, r²SCAN DFPT Γ-point phonons with their ground state (68 atoms, 40 k-points): 42 min on 16 vCPUs (AMD EPYC).", "pydefect, finite-size charge corrections, 19 runs: 2 to 7 s each on 4 vCPUs, summing to 76 s.", "Its runs, timed or not, include those on the perfect crystal, and the semilocal search for the defect's structures."]}}